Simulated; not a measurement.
{"property": "capture of carriers at a defect's level", "host": "Hf₀.₅Zr₀.₅O₂ in hafnia's polar orthorhombic form, with Hf and Zr in alternate (001) planes", "formula": "HfZrO4", "space_group": "Pc", "defect": "a vacancy of Hf", "symbol": "v_Hf", "level": "(-2/-3)", "series": ["Capture at the levels of v_Hf in Hf₀.₅Zr₀.₅O₂ in hafnia's polar orthorhombic form, with Hf and Zr in alternate (001) planes", "Capture at the (-2/-3) level of v_Hf in Hf₀.₅Zr₀.₅O₂ in hafnia's polar orthorhombic form, with Hf and Zr in alternate (001) planes, alone and with a neighbouring defect", "Capture at the (-2/-3) level of defects on a site of Hf in Hf₀.₅Zr₀.₅O₂ in hafnia's polar orthorhombic form, with Hf and Zr in alternate (001) planes", "Capture at the (-2/-3) level of a vacancy on a cation's site, in several hosts"], "method": "Every value is calculated by DFT, and not measured, in our plane-wave PAW DFT code. Each is under its method's name: the screened hybrid HSE06; DD-r²SCAN, which is r²SCAN with a share of 1/ε∞ = 0.205 of unscreened exact exchange; the middle-range hybrid HISS; or plain r²SCAN, whose gap is too narrow. The cell has 144 sites, on r²SCAN's lattice, with one mean-value k-point and smooth cutoffs centred on 510 eV (HSE06 and HISS) and 540 eV (DD-r²SCAN and r²SCAN). Each charge's start came from a search of many sites, shapes and spins in r²SCAN and HSE06, on an earlier build. HSE06 relaxed those starts. To find two states that a downhill path joins, one charge's structure is then given the other charge and relaxed. Each method relaxed both states at those spins, and followed each along the line through the minima, with closed shells kept unpolarised. Lower electronic states were searched for at both minima's structures, and not at the other points. The points take a looser SCF tolerance than the default, which moved a test's energy by under 0.2 meV. Where the carrier leaves its orbital on the defect, the difference of the two curves is extended as a straight line. Levels have Kumagai and Oba's correction (Phys. Rev. B 89, 195205), and count from that method's own band edges. The ions beyond the cell are added, as a second vibration that a point charge displaces, to the relaxation energies, Huang–Rhys factors, light, barriers and cross-sections. Cross-sections follow Alkauskas, Yan and Van de Walle (Phys. Rev. B 90, 075202), on each method's anharmonic curves. All take HSE06's electron–phonon coupling with the bands within 26 meV of the edge, uncorrected for the cell's charge, and a point charge's Sommerfeld factor at HSE06's harmonic mean mass. That analysis is by our own code. There is no spin–orbit coupling, dispersion term, vibrational entropy or narrowing of the gap by vibrations.", "lab_check": {"result": "This kind missed most of the marks that were set before it was compared with measurements. Only its levels passed. The figures are HSE06's, mostly for Si, Ge and GaN, and no gate oxide or silicon nitride was checked.", "levels": "Passed in HSE06 and DD-r²SCAN, and missed in the other two. 55 of 57 were found, and missed by 0.13 eV on average (10% of the gap), and by up to 0.67. DD-r²SCAN's missed by 0.13, HISS's by 0.18 and r²SCAN's by 0.28. Differences within a host missed by 0.14 eV, which is 90% of their mean size, though those over 0.2 eV had the right sign in 93% of pairs. The only three in oxides (Ga₂O₃ and ZnO) were all about 0.4 eV too shallow (34 to 71% of their depth). HSE06's gaps of GaN and AlN are 8% too narrow, and the other hybrids' 5 to 16% too wide. Oxides' gaps may be further off.", "relaxation_energies": "Missed. 20 were too large by 0.17 eV on average (53% of the measured mean), as an offset and not a factor, and the other hybrids' were larger still. In GaN about 0.07 eV of that comes from how the measured ones are defined. Changes within a host were good to 28%, and those over 0.1 eV had the right sign in 96% of pairs. Ten phonon energies were 37% too low, largely as they leave out the ions beyond the cell.", "light": "Missed. All 16 energies were too low, by 0.45 eV on average (17%; DD-r²SCAN's missed by 12% and HISS's by 11%) and by up to 1.3 in ZnO, though changes over 0.2 eV within a host all had the right sign. Ten widths in GaN were within 11% on average, but their order was unreliable.", "cross_sections": "Missed badly. 30 of 44 got a value. The 16 that release under three times their relaxation energy were off by a median factor of 10, and by up to 10⁵. The other 14 were off by a median factor of about 6,000, and by up to 10¹⁰ or more, nearly all too low, as were all 7 at attractive centres.", "barriers": "Missed. The cross-sections' own had a value for only 11, which missed by 0.02 eV on average, or as much as their size. Of the 16 classical barriers on the curves, 8 were under 0.1 eV, and the rest were 0.12 to 2.3 eV. So a high barrier or a small cross-section here doesn't show that the real capture is slow."}, "known_error": "A random sample, of 69 levels of 25 defects, was repeated in HSE06 in a cell about twice as large, at one k-point. In gaps over 2 eV the levels moved by 0.3% of the gap on average, the relaxation energies by 1.5% of their mean and the barriers by 5% of theirs. In narrower gaps those were 1.3%, 7% and 27%, the last mostly in a few cases. Cross-sections typically moved under twofold, but at worst by over 10⁵ (in Ge). By the later, fuller set of those repeats, about one in nine distances between the minima, and one in seven Huang–Rhys factors, moved by 10% or more. Searching 26 crossings in all coordinates changed their barriers by about 20% of their mean, and lowered 5 by over 0.1 eV. In a small cell, VASP's HSE06 repeated 172 sums of the two relaxation energies to 0.3% of their mean in the wider gaps, and to 0.5% in the narrower. In one more it ended in another electronic state, and was 55% higher. A barrier that rests on an extended curve is rough. Searching 61 defects again, with three times the random moves, found a lower state at 7 of their 183 stable charges (4%).", "definitions": "Q is the mass-weighted distance along the straight line from the higher charge's minimum (x = 0) to the lower's (x = 1). A charge's relaxation energy is its energy at the other's structure above its own minimum. Its phonon energy is from the cell's curvature along Q about that minimum, and its Huang–Rhys factor counts the phonons in its relaxation. A barrier on the curves is the least classical energy at which the two states meet, with the carrier at its band's edge. Tunnelling or a crossing off the line can make a real activation energy far lower, and a repulsive centre's field adds to it. Marcus's is (released − λ)²/4λ, for the mean relaxation energy λ, where the two are within twofold. A capture is inverted if it releases more than the final charge's relaxation energy. Light's energies are vertical ones, between the level and that band's edge. They're given where they lie in the gap and both charges keep the carrier on the defect, and don't show that it glows. A width is at half height, for a Gaussian. It takes one vibration along the line for all those in the cell, and so is narrower than they would give wherever soft and stiff ones both take part. A cross-section is for direct capture by many phonons alone, into one final structure, and is the coefficient over √(3kT/m), with the density-of-states mass. It leaves out capture through excited or hydrogen-like states, other vibrations, Auger capture and light, so a real one can be far larger. The carrier is taken to be in its band, though many oxides trap holes by themselves. A host's atom between the sites, with an empty site beside it, has sometimes just swung aside by about 1 Å, with its bonds whole. A small v is a vacancy.", "notes_with_values_in_HSE06_unless_they_name_another_method": ["In this host HSE06 traps a hole with no defect, about 0.35 eV from its band's edge. So a defect binds one only by as much as its level is deeper than that.", "Some of these results are doubtful; see the notes after them."], "band_gap_eV": {"HSE06": 5.62, "DD-r²SCAN": 6.33, "HISS": 6.49, "r²SCAN": 4.47}, "level_above_valence_band_eV": {"HSE06": 2.17, "DD-r²SCAN": 2.27, "HISS": 2.65, "r²SCAN": 1.2}, "distance_between_the_minima_u½Å": {"HSE06": 5.58, "DD-r²SCAN": 5.52, "HISS": 5.5, "r²SCAN": 5.48}, "longest_move_of_an_atom_Å": {"HSE06": 1.07, "DD-r²SCAN": 1.05, "HISS": 1.07, "r²SCAN": 1.02}, "part_of_each_relaxation_energy_from_ions_beyond_the_cell_eV": 0.29, "states": [{"charge": -2, "net_spin_μB": 0, "structure_in_HSE06": "A 7-fold site of Hf is empty. Of the host's other atoms, these have drawn together: O–O from 2.72 to 1.45 Å. Of the host's other atoms, these have drawn apart: O–Hf from 2.14 to 3.22 Å.", "relaxation_is_a_rough_one_from_an_extended_curve_in": "r²SCAN", "relaxation_energy_eV": {"HSE06": 2.85, "DD-r²SCAN": 2.91, "HISS": 3.64, "r²SCAN": 1.73}, "phonon_energy_meV": {"HSE06": 88, "DD-r²SCAN": 87, "HISS": 96, "r²SCAN": 79}, "Huang_Rhys_factor": {"HSE06": 33.0, "DD-r²SCAN": 34.0, "HISS": 38.0, "r²SCAN": 22.0}}, {"charge": -3, "net_spin_μB": 1, "structure_in_HSE06": "A 7-fold site of Hf is empty.", "relaxation_is_a_rough_one_from_an_extended_curve_in": "HSE06, DD-r²SCAN, HISS and r²SCAN", "relaxation_energy_eV": {"HSE06": 4.43, "DD-r²SCAN": 4.72, "HISS": 5.02, "r²SCAN": 4.11}, "phonon_energy_meV": {"HSE06": 50, "DD-r²SCAN": 50, "HISS": 52, "r²SCAN": 48}, "Huang_Rhys_factor": {"HSE06": 87.0, "DD-r²SCAN": 92.0, "HISS": 95.0, "r²SCAN": 83.0}}], "electron_capture": {"reaction": "v_Hf(-2) + e⁻ → v_Hf(-3)", "centre": "repulsive", "energy_released_eV": {"HSE06": 3.45, "DD-r²SCAN": 4.06, "HISS": 3.84, "r²SCAN": 3.27}, "barrier_rests_on_an_extended_curve_in": "HSE06, DD-r²SCAN, HISS and r²SCAN", "barrier_on_the_curves_eV": {"DD-r²SCAN": 0.05, "r²SCAN": 0.08}, "Marcus's_barrier_eV": {"HSE06": 0.0, "DD-r²SCAN": 0.0, "HISS": 0.01}, "no_cross_section": "No usable electron–phonon coupling was obtained."}, "hole_capture": {"reaction": "v_Hf(-3) + h⁺ → v_Hf(-2)", "centre": "attractive", "energy_released_eV": {"HSE06": 2.17, "DD-r²SCAN": 2.27, "HISS": 2.65, "r²SCAN": 1.2}, "barrier_rests_on_an_extended_curve_in": "r²SCAN", "Marcus's_barrier_eV": {"HSE06": 0.15, "DD-r²SCAN": 0.16, "HISS": 0.16}, "no_cross_section": "No usable electron–phonon coupling was obtained."}, "agreement_between_methods": {"the_level_lies": {"in the gap's lower half": "HSE06, DD-r²SCAN, HISS and r²SCAN"}, "the_lower_barrier_on_the_curves_is": {"the electron's": "HSE06, DD-r²SCAN, HISS and r²SCAN"}, "the_electron's_capture_is": {"not inverted": "HSE06, DD-r²SCAN, HISS and r²SCAN"}, "the_hole's_capture_is": {"not inverted": "HSE06, DD-r²SCAN, HISS and r²SCAN"}, "range_of_λ_among_the_hybrids_as_percent_of_its_mean": 18}, "atoms_in_HSE06": {"orbital_that_takes_the_carrier": "By Löwdin's projections at x = 0.44 and one k-point, which can make like atoms differ, it has 49% on O1 (mostly p) and 32% on O2 (mostly p), and 2% on the half of the atoms that is furthest from the defect.", "bonds_and_near_distances_that_change_most_Å_from_-2_to_-3": ["O2–O1 1.448 → 2.804", "O1–Hf2 3.225 → 2.111", "O1–O4 3.243 → 4.190", "O5–O1 3.891 → 4.571", "O1–O8 2.88 → 2.22", "O2–Zr2 2.751 → 3.115", "Zr1–O2 2.258 → 1.985", "O2–Hf1 2.128 → 1.939", "O1–O7 3.200 → 3.376", "Zr1–O9 2.248 → 2.367"], "shortest_distances_between_a_vacancy's_neighbours_Å": ["O–O 1.45 → 2.80 (2.72 in the perfect crystal)", "O–O 2.71 → 2.72 (2.53 in the perfect crystal)", "O–O 2.73 → 2.72 (2.53 in the perfect crystal)", "O–O 2.77 → 2.75 (2.53 in the perfect crystal)", "O–O 2.81 → 2.79 (2.54 in the perfect crystal)", "O–O 2.88 → 2.88 (2.66 in the perfect crystal)"], "columns": "atom | place at x = 0, in Å from the defect's middle | move to x = 1, in Å | moments at x = 0 and 1, in μB | Bader charges likewise", "nearest_atoms": ["O1 | 0.04 1.47 -0.85 | -0.90 0.54 0.20 | 0.00 0.77 | -0.65 -0.83", "O2 | 1.47 1.26 -0.91 | 0.33 -0.12 0.03 | 0.00 0.01 | -0.80 -1.29", "O3 | -1.53 -1.04 1.32 | 0.00 0.01 0.01 | 0.00 0.00 | -1.30 -1.31", "O4 | 1.22 -1.50 -1.39 | 0.02 -0.05 0.02 | 0.00 0.00 | -1.34 -1.34", "O5 | 1.31 -1.46 1.37 | 0.00 -0.01 0.00 | 0.00 0.00 | -1.32 -1.33", "O6 | -1.74 -1.16 -1.40 | 0.02 0.04 0.01 | 0.00 0.00 | -1.31 -1.32", "O7 | 0.53 0.98 2.27 | -0.01 0.00 -0.02 | 0.00 0.00 | -1.27 -1.28", "Zr1 | 2.24 -0.07 -2.57 | 0.00 0.08 0.12 | 0.00 0.00 | 2.74 2.73", "Zr2 | -0.20 2.67 -2.58 | -0.08 0.04 -0.01 | 0.00 0.01 | 2.71 2.72", "Hf1 | 2.63 2.78 0.02 | -0.02 -0.10 -0.04 | 0.00 0.00 | 2.77 2.74", "Hf2 | -2.76 2.74 0.11 | 0.04 -0.04 -0.04 | 0.00 0.01 | 2.74 2.76", "O8 | -1.59 3.81 -1.24 | -0.01 0.20 -0.01 | 0.00 0.16 | -1.41 -1.31", "O9 | 3.87 -1.00 -3.81 | 0.02 -0.01 0.00 | 0.00 0.00 | -1.39 -1.39"]}, "curves_in_HSE06": {"columns": "x | Q in u½Å | the cell's energy in eV above its own minimum, of v_Hf(-2) | of v_Hf(-3). Brackets mark a point that the curve leaves out, as one charge's electrons are changing their state there or before it, and a dash one that wasn't obtained.", "points": ["-0.25 | -1.38 | 2.660 | –", "-0.20 | -1.09 | 1.448 | –", "-0.14 | -0.78 | 0.633 | –", "-0.09 | -0.52 | 0.252 | (4.001)", "0.00 | 0.00 | 0.000 | (3.721)", "0.11 | 0.62 | 0.227 | 3.038", "0.22 | 1.24 | 0.716 | 2.154", "0.33 | 1.86 | 1.278 | 1.519", "0.44 | 2.48 | 1.804 | 1.107", "0.56 | 3.10 | 2.222 | 0.828", "0.67 | 3.72 | 2.458 | 0.591", "0.78 | 4.34 | 2.546 | 0.318", "0.89 | 4.96 | 2.556 | 0.091", "1.00 | 5.58 | 2.568 | 0.000", "1.14 | 6.38 | (2.773) | 0.210", "1.23 | 6.89 | (3.164) | 0.647", "1.33 | 7.40 | (3.911) | 1.455", "1.41 | 7.87 | (5.068) | 2.665"]}, "host_crystal": {"primitive_cell_Å": ["0.0000 5.0511 0.0000", "-0.0077 0.0000 5.0781", "5.2654 0.0000 -0.0080"], "supercell_matrix": [[-2, 1, -1], [1, -2, -1], [-1, -2, 1]], "nearest_image_Å": 12.5, "means_over_directions_in_r²SCAN": {"optical_permittivity": 4.88, "static_permittivity": 23.6, "mean_longitudinal_optical_phonon_meV": 83}, "masses_of_one_band_and_valley_in_HSE06": {"electron": {"density_of_states": 1.8, "harmonic_mean": 1.8}, "hole": {"density_of_states": 2.5, "harmonic_mean": 1.7}}}, "notes_on_the_results": {"notes_with_values_in_HSE06_unless_they_name_another_method": ["At the other charge's structure v_Hf(-2) has a lower electronic state than the one whose values are given: by 0.92 eV in HSE06 (net spin 0 μB), 1.15 eV in DD-r²SCAN (net spin 0 μB) and 1.45 eV in HISS (net spin 0 μB).", "This v_Hf(-3) lies 0.02 eV above the lowest that was found at that charge. The level between the two charges' lowest states is at 2.15 eV from the valence band's edge.", "v_Hf(-3) is never the lowest charge (a negative U), by at least 0.22 eV: -2 and -4 are equal at 1.93 eV from the valence band's edge.", "In HSE06, DD-r²SCAN and HISS an atom moves by over 0.6 Å, so one straight vibration describes the change only roughly.", "In r²SCAN a curve has a hump between the minima, so the straight line is a poor path, and its barriers, phonon energies and cross-sections may be far off."]}, "run_times": ["HSE06 relaxation and search for lower electronic states in our DFT code, 3 runs (143 atoms): 27 to 69 s each on one H100.", "HSE06 in our DFT code: both charges' relaxations, the points of both curves, and the searches for lower electronic states (143 atoms): 289 s on one H100.", "HSE06 relaxation of the perfect supercell, and band edges in the primitive cell, in our DFT code (144 atoms): 24 s on one H200.", "DD-r²SCAN in our DFT code: both charges' relaxations, the points of both curves, and the searches for lower electronic states (143 atoms): 395 s on one H100.", "DD-r²SCAN relaxation of the perfect supercell, and band edges in the primitive cell, in our DFT code (144 atoms): 24 s on one H200.", "HISS in our DFT code: both charges' relaxations, the points of both curves, and the searches for lower electronic states (143 atoms): 514 s on one H100.", "HISS relaxation of the perfect supercell, and band edges in the primitive cell, in our DFT code (144 atoms): 34 s on one H200.", "r²SCAN in our DFT code: both charges' relaxations, the points of both curves, and the searches for lower electronic states (143 atoms): 1,320 s on 32 vCPUs (AMD EPYC 9755).", "r²SCAN relaxation of the perfect supercell, and band edges in the primitive cell, in our DFT code (144 atoms): 17 s on 32 vCPUs (AMD EPYC)."]}